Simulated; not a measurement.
{"film": "amorphous In–Zn oxide (In:Zn = 5:1)", "defect": "one added H", "series": "Added H atoms in amorphous In–Zn oxide (In:Zn = 5:1), from site to site", "method": "Plane-wave PAW DFT in our DFT code, at the one k-point (¼, ¼, ¼) and at the film's own fixed lattice. r²SCAN found the structures, with the middle of a smooth cutoff at 330 eV in the searches and then at 540 eV. HSE06, DD-PBE0 and HISS are single points at those structures, at 510 eV. DD-PBE0 has 1/ε∞ = 0.244 of exact exchange, by the film's calculated ε∞, and HISS is a double range-separated hybrid. An even number of electrons was relaxed without spin, and then tested for a lower magnetic state in r²SCAN, but in the hybrids only at saddles with a narrow gap. \"HSE06, relaxed\" is no single point, but has each structure converged again in HSE06. At each charge DFT relaxed starting structures about the site, and for a full shell that stayed there a learned potential proposed more. The lowest form at the site was taken, which needn't be the lowest in the cell. Where hops were searched, it then settled, step by step, into any lower minimum that it reaches with its electrons kept, either over less than 0.2 eV or, if that minimum is no hop away, by a way no higher than its lowest hop. Values are for the settled form unless they say otherwise. H was searched throughout one sphere, of radius 3.5 Å about an O, so its forms lie at different places. At +1 it's a hydroxyl. At −1 it was searched as H⁻ on metal, and separately as a hydroxyl beside two electrons that metals trap within 4.2 Å of the H, and a level takes the lower of those in each method unless it says otherwise. That second search mostly began by drawing two metals together as the O between them made way. It had no learned potential, hops or settling, so how fast its form arises is unknown, and charge 0 wasn't started from it. A hop moves an O or H by over 1.5 Å to another site, or changes what an H is bonded to. It keeps any trapped electrons at every minimum and saddle on its way, and in r²SCAN has a barrier back of at least 0.15 eV. Its barrier is r²SCAN's highest saddle over the start, with no zero-point energy or correction for images. Where it has several, those within 0.1 eV of that one were tested too, and some lower ones, as where its prefactor is large. Its rate adds the waiting time over any of them that lengthens the wait by a quarter or more in some method. An untested one may still be the slowest. A rate is along that one way, and counts no time in any minimum but the start. A hop's end may fall further. A single hop may be undone, so these aren't the activation energies of diffusion. Climbing-image nudged elastic bands (NEBs) ran towards the likeliest neighbouring minima. A saddle was sought at each hump, and any that converged was relaxed down both sides, until saddles, or NEBs with no hump, joined the two ends, or a few rounds had run. The lowest hops found are given, with each sort of end in turn. Rates are from harmonic transition-state theory with quantum modes and no thermal expansion, times Skodje and Truhlar's tunnelling factor for a parabolic barrier. A prefactor is one saddle's rate divided by exp(−barrier/kT), so it includes the zero-point energy, which the barrier leaves out. Every method's rate has r²SCAN's prefactor, in which any other mode within 15 cm⁻¹ of zero counts as 15. The modes are the whole cell's, at the lower cutoff. Structures and charges are r²SCAN's. In, Ga and Zn count as bonded to O within 2.65, 2.35 and 2.5 Å, and to H within 2.45, 2.2 and 2.25. A bond to O is broken or made if it passes that by 0.15 Å on both sides. Coordinates are in Å from the O, the vacant site, the H or the middle of two H.", "film's_making": "The film is modelled by 7 cubic, periodic and stoichiometric cells of 174 atoms, with no surface and no hydrogen of their own. A learned potential cooled each from a melt, at 30 K/ps from 1,900 to 700 K, at no pressure. Most compositions were cooled more slowly, but those like this one then tend to crystallise. 1 more of this film's cells was dropped for beginning to crystallise. r²SCAN relaxed the cells to zero pressure, though a cube keeps a shear stress of about 1 GPa, and aged them: it put a vacancy (neutral, and +2) or a proton at each O, or a hydride beside each metal atom, relaxed, undid that and relaxed again, and kept any form that was over 0.04 eV lower with no O–O or metal–metal bond. A wider search can still find lower ones. A sputtered or ALD film isn't made so, and its structure may differ.", "known_errors": "At 34 sites r²SCAN's search was repeated with twice the effort and another seed. Of their 50 lowest barriers, 37 stayed within 0.05 eV. The rest moved by a median of 24%, and three several-fold, mostly as the defect began in another form. At the full cutoff and with opposite finite differences, 12 hops' r²SCAN prefactors moved by 0.08 of a decade (root mean square; 20%), but the harmonic approximation itself wasn't tested. Converged again in cells eight times as large, in r²SCAN at the lower cutoff, 61 barriers moved by 0.10 eV (root mean square; 12% of their mean), and most where the defect rearranges the film widely. Nine more had saddles whose filled level lay over r²SCAN's conduction edge or within 0.3 eV of it, and at least four of those ionised. Even with their electrons kept at the defect, the nine fell by 25% on average (17% in HSE06 at those structures), and two by over 75%. At the same structures, 31 r²SCAN barriers differed in VASP by 0.05 eV (root mean square; 6%). Against the RPA at the same structures, 36 barriers of defects with H were on average 12% lower in r²SCAN, and 7 to 8% in HSE06 and DD-PBE0, while HISS's scattered by 12%. For 24 of bare vacancies, the root mean square difference was 5% in HSE06 and DD-PBE0, 10% in r²SCAN and 14% in HISS. ", "lab_check": "We found no measurement of single hops in a film, or of H⁻'s, so only H⁺'s long-range diffusion was tested. For H⁺ in crystalline In₂O₃, HSE06's diffusivity at 450 °C was 6 times the measured one, within our bar of 30 times, but its activation energy was 44% (0.21 eV) too high, which misses our bar of 25%. In amorphous InGaZnO₄, HSE06's diffusivity (a geometric mean of eight cells) was off from four measured ones by a factor of 12 (from the logarithms' root mean square), within the bar of 30, being about 12 times too low at 100 °C and 19 times too high at 400. Its activation energy was 54% (0.44 eV) over the slope through those four, which misses the bar of 25%, and the other methods' were 46 to 68% over. The search was widened after the first comparison, in which HSE06 had a factor of 14 and 61%. The four are from one study, by way of a later paper's figure, of films rich in H whose ratio we took to be 1:1:1, and don't lie on one line: deuterium's slope up to 200 °C is 0.89 eV, and H's from 300 °C is 1.29. In crystalline ZnO, where we set no bar as measured slopes disagree, HSE06's diffusivity at 300 °C was about 85 times two measured ones, which traps may lower. Models of films' anneals and transistors' drift that were built on like calculations have missed their tests against measurements.", "cell": {"atoms": "In60 Zn12 O102", "side_Å": 13.24, "film's_density_g/cm³": 6.63}, "site": "cell 5, site 153, an O that was chosen at random, apart from its cell's others", "charges": [{"charge": "+1", "start": {"hydrogen_is": "a hydroxyl", "hydrogen": [{"nearest_O_Å": 1.007, "next_O_Å": 1.57, "between_those_O_Å": 2.54, "nearest_O's_metals": "In at 2.26 Å (6 O), In at 2.30 Å (5 O), In at 2.33 Å (6 O)", "Bader_charge_e": 0.63}]}, "search": "19 relaxations at neighbouring places, 34 NEBs and 39 saddles", "hops": [{"hop": "the proton moves to another O", "saddles_on_the_way": 2, "H_moves_Å": [1.86], "film's_change": {"furthest_move": "O by 1.18 Å", "move_over_0.5_Å": "4 O", "bonds_broken": "3 In–O", "bonds_made": "1 In–O and 1 Zn–O"}, "saddle": {"its_unstable_mode_moves_most": "H", "hydrogen": [{"nearest_O_Å": 1.18, "next_O_Å": 1.29, "between_those_O_Å": 2.44, "nearest_O's_metals": "In at 2.11 Å (5 O), In at 2.23 Å (6 O), In at 2.26 Å (6 O)", "Bader_charge_e": 0.6}], "atoms_within_3.5_Å_of_the_moving_H_xyz": "H 0.00 0.00 0.00; O 0.12 -1.05 0.52; O 0.14 0.95 -0.86; In 1.69 -1.07 -0.89; In -1.99 1.17 -1.16; O -2.62 -0.84 -0.57; In -1.65 -2.41 0.46; O 2.66 0.57 1.18; O -0.10 2.42 1.78; O 0.48 -1.61 -2.52; In -1.44 1.02 2.48; In 0.38 -1.59 2.70; O -1.76 -0.99 2.55; O -2.89 1.44 0.86; O 0.54 0.40 3.42", "imaginary_wavenumber_cm⁻¹": 1023}, "end": {"hydrogen_is": "a hydroxyl", "hydrogen": [{"nearest_O_Å": 0.977, "next_O_Å": 1.99, "between_those_O_Å": 2.72, "nearest_O's_metals": "In at 2.17 Å (5 O), In at 2.21 Å (5 O), In at 2.26 Å (6 O)", "Bader_charge_e": 0.58}]}, "end_over_the_start_eV": {"r²SCAN": 0.89, "HSE06": 0.86, "DD-PBE0": 0.87, "HISS": 0.83, "HSE06, relaxed": 0.86}, "barrier_eV": {"r²SCAN": 1.13, "HSE06": 1.1, "DD-PBE0": 1.11, "HISS": 1.09, "HSE06, relaxed": 1.1}, "barrier's_range_across_methods": {"eV": 0.04, "percent_of_their_mean": 3}, "zero-point_change_eV": -0.1, "rates": {"100 °C": {"prefactor_THz": 130.0, "log10_of_the_rate_per_second": {"r²SCAN": -1.2, "HSE06": -0.8, "DD-PBE0": -0.9, "HISS": -0.6, "HSE06, relaxed": -0.8}, "range_in_decades": 0.5, "H's_rate_over_D's": 4.5}, "250 °C": {"prefactor_THz": 40.0, "log10_of_the_rate_per_second": {"r²SCAN": 2.7, "HSE06": 3.0, "DD-PBE0": 2.9, "HISS": 3.1, "HSE06, relaxed": 3.0}, "range_in_decades": 0.4, "H's_rate_over_D's": 2.8}, "400 °C": {"prefactor_THz": 23.0, "log10_of_the_rate_per_second": {"r²SCAN": 4.9, "HSE06": 5.1, "DD-PBE0": 5.1, "HISS": 5.2, "HSE06, relaxed": 5.1}, "range_in_decades": 0.3, "H's_rate_over_D's": 2.2}}}, {"hop": "the proton moves to another O", "saddles_on_the_way": 3, "H_moves_Å": [4.22], "film's_change": {"furthest_move": "O by 0.88 Å", "move_over_0.5_Å": "3 O and 1 In", "bonds_broken": "2 In–O and 1 Zn–O", "bonds_made": "1 Zn–O"}, "saddle": {"its_unstable_mode_moves_most": "H", "hydrogen": [{"nearest_O_Å": 1.101, "next_O_Å": 1.37, "between_those_O_Å": 2.45, "nearest_O's_metals": "In at 2.09 Å (5 O), In at 2.11 Å (5 O), In at 2.61 Å (6 O)", "Bader_charge_e": 0.6}], "atoms_within_3.5_Å_of_the_moving_H_xyz": "H 0.00 0.00 0.00; O 0.14 -0.90 -0.62; O 0.16 1.16 0.72; In 1.58 -0.35 1.49; In -0.27 0.21 -2.34; O -1.24 2.01 -1.39; In -2.00 1.79 0.77; O 0.07 -1.42 2.49; O 1.62 1.21 -2.09; In 0.79 2.74 -0.76; O -2.72 -0.14 1.20; In 0.80 -2.90 -0.79; In -1.85 -1.90 1.91; O 2.07 -2.42 0.95; O -2.29 -0.55 -2.53; O -2.44 -2.44 -0.28", "imaginary_wavenumber_cm⁻¹": 298}, "end": {"hydrogen_is": "a hydroxyl", "hydrogen": [{"nearest_O_Å": 1.011, "next_O_Å": 1.68, "between_those_O_Å": 2.66, "nearest_O's_metals": "In at 2.15 Å (5 O), In at 2.15 Å (5 O), In at 2.45 Å (6 O)", "Bader_charge_e": 0.62}]}, "end_over_the_start_eV": {"r²SCAN": 0.66, "HSE06": 0.68, "DD-PBE0": 0.68, "HISS": 0.73, "HSE06, relaxed": 0.68}, "barrier_eV": {"r²SCAN": 1.26, "HSE06": 1.37, "DD-PBE0": 1.37, "HISS": 1.54, "HSE06, relaxed": 1.39}, "barrier's_range_across_methods": {"eV": 0.29, "percent_of_their_mean": 21}, "zero-point_change_eV": -0.13, "rates": {"100 °C": {"prefactor_THz": 640.0, "log10_of_the_rate_per_second": {"r²SCAN": -2.2, "HSE06": -3.7, "DD-PBE0": -3.7, "HISS": -6.0, "HSE06, relaxed": -3.9}, "range_in_decades": 3.9, "H's_rate_over_D's": 2.3}, "250 °C": {"prefactor_THz": 270.0, "log10_of_the_rate_per_second": {"r²SCAN": 2.3, "HSE06": 1.2, "DD-PBE0": 1.2, "HISS": -0.4, "HSE06, relaxed": 1.1}, "range_in_decades": 2.8, "H's_rate_over_D's": 1.8}, "400 °C": {"prefactor_THz": 170.0, "log10_of_the_rate_per_second": {"r²SCAN": 4.8, "HSE06": 4.0, "DD-PBE0": 4.0, "HISS": 2.7, "HSE06, relaxed": 3.9}, "range_in_decades": 2.2, "H's_rate_over_D's": 1.6}}}, {"hop": "the proton moves to another O", "saddles_on_the_way": 3, "H_moves_Å": [3.16], "film's_change": {"furthest_move": "In by 0.97 Å", "move_over_0.5_Å": "1 In", "bonds_broken": "2 In–O", "bonds_made": "1 In–O"}, "saddle": {"its_unstable_mode_moves_most": "H", "hydrogen": [{"nearest_O_Å": 1.196, "next_O_Å": 1.24, "between_those_O_Å": 2.38, "nearest_O's_metals": "In at 2.15 Å (5 O), In at 2.20 Å (5 O), In at 2.31 Å (6 O)", "Bader_charge_e": 0.58}], "atoms_within_3.5_Å_of_the_moving_H_xyz": "H 0.00 0.00 0.00; O -0.38 0.42 -1.05; O 0.71 -0.04 1.01; In 1.58 1.45 -0.41; In -1.07 0.37 2.04; In 0.57 -1.41 -1.84; O 1.00 -2.54 -0.21; O 2.33 -0.20 -1.69; In -2.35 1.02 -1.71; O -2.09 -1.47 1.74; In 2.01 -1.88 1.53; O -1.51 2.45 1.53; O -1.49 -1.99 -2.19; O 0.98 3.28 0.49", "imaginary_wavenumber_cm⁻¹": 928}, "end": {"hydrogen_is": "a hydroxyl", "hydrogen": [{"nearest_O_Å": 0.968, "next_O_Å": 2.14, "between_those_O_Å": 2.72, "nearest_O's_metals": "In at 2.27 Å (6 O), In at 2.33 Å (5 O), In at 2.39 Å (6 O)", "Bader_charge_e": 0.53}]}, "end_over_the_start_eV": {"r²SCAN": 1.21, "HSE06": 1.16, "DD-PBE0": 1.17, "HISS": 1.13, "HSE06, relaxed": 1.15}, "barrier_eV": {"r²SCAN": 1.48, "HSE06": 1.42, "DD-PBE0": 1.43, "HISS": 1.39, "HSE06, relaxed": 1.39}, "barrier's_range_across_methods": {"eV": 0.08, "percent_of_their_mean": 6}, "zero-point_change_eV": -0.07, "rates": {"100 °C": {"prefactor_THz": 1100.0, "log10_of_the_rate_per_second": {"r²SCAN": -4.9, "HSE06": -4.1, "DD-PBE0": -4.3, "HISS": -3.8, "HSE06, relaxed": -3.8}, "range_in_decades": 1.1, "H's_rate_over_D's": 3.9}, "250 °C": {"prefactor_THz": 470.0, "log10_of_the_rate_per_second": {"r²SCAN": 0.4, "HSE06": 1.0, "DD-PBE0": 0.9, "HISS": 1.3, "HSE06, relaxed": 1.2}, "range_in_decades": 0.8, "H's_rate_over_D's": 2.6}, "400 °C": {"prefactor_THz": 310.0, "log10_of_the_rate_per_second": {"r²SCAN": 3.4, "HSE06": 3.9, "DD-PBE0": 3.8, "HISS": 4.1, "HSE06, relaxed": 4.0}, "range_in_decades": 0.6, "H's_rate_over_D's": 2.1}}}]}, {"charge": "−1", "start": {"hydrogen_is": "H on metal", "hydrogen": [{"nearest_O_Å": 2.694, "its_metals": "In at 1.87 Å (4 O), In at 1.99 Å (5 O)", "Bader_charge_e": -0.45}]}, "search": "22 relaxations at neighbouring places, 12 NEBs and 16 saddles", "ionising": "It can give electrons to the conduction band, as it becomes a hydroxyl. In r²SCAN the lowest such way found has its top 1.10 eV over the start. That is only an upper bound, and has no rate, since the band lies well over its true edge at this k-point. That way is lower than any hop that was found at this charge, so in r²SCAN it would probably ionise first.", "hops": [{"hop": "H moves among the metals", "saddles_on_the_way": 1, "H_moves_Å": [3.38], "film's_change": {"furthest_move": "O by 1.24 Å", "move_over_0.5_Å": "3 O and 1 In", "bonds_broken": "2 In–O", "bonds_made": "3 In–O and 1 Zn–O"}, "saddle": {"its_unstable_mode_moves_most": "H", "hydrogen": [{"nearest_O_Å": 2.147, "its_metals": "In at 1.76 Å (4 O), In at 2.14 Å (5 O), Zn at 2.17 Å (5 O)", "Bader_charge_e": -0.39}], "atoms_within_3.5_Å_of_the_moving_H_xyz": "H 0.00 0.00 0.00; In -1.75 0.02 0.25; In 0.30 -0.48 -2.06; O 1.70 0.86 -1.00; Zn 0.88 1.90 0.58; O -1.17 -1.73 -1.07; O 0.64 0.76 2.24; O -1.32 2.02 0.91; Zn 0.10 -2.80 0.07; O 1.66 -2.18 -0.98; In 3.00 -0.75 -0.29; In 1.22 -1.09 2.97; O -2.87 -1.34 1.34", "imaginary_wavenumber_cm⁻¹": 214}, "end": {"hydrogen_is": "H on metal", "hydrogen": [{"nearest_O_Å": 2.504, "its_metals": "In at 1.88 Å (4 O), In at 2.10 Å (5 O)", "Bader_charge_e": -0.47}]}, "end_over_the_start_eV": {"r²SCAN": 0.71, "HSE06": 0.75, "DD-PBE0": 0.75, "HISS": 0.85, "HSE06, relaxed": 0.75}, "barrier_eV": {"r²SCAN": 1.22, "HSE06": 1.13, "DD-PBE0": 1.13, "HISS": 1.13, "HSE06, relaxed": 1.13}, "barrier's_range_across_methods": {"eV": 0.1, "percent_of_their_mean": 9}, "zero-point_change_eV": 0.02, "rates": {"100 °C": {"prefactor_THz": 0.62, "log10_of_the_rate_per_second": {"r²SCAN": -4.7, "HSE06": -3.4, "DD-PBE0": -3.5, "HISS": -3.5, "HSE06, relaxed": -3.4}, "range_in_decades": 1.3, "H's_rate_over_D's": 1.2}, "250 °C": {"prefactor_THz": 0.72, "log10_of_the_rate_per_second": {"r²SCAN": 0.1, "HSE06": 1.0, "DD-PBE0": 0.9, "HISS": 1.0, "HSE06, relaxed": 1.0}, "range_in_decades": 0.9, "H's_rate_over_D's": 1.2}, "400 °C": {"prefactor_THz": 0.77, "log10_of_the_rate_per_second": {"r²SCAN": 2.7, "HSE06": 3.5, "DD-PBE0": 3.4, "HISS": 3.4, "HSE06, relaxed": 3.5}, "range_in_decades": 0.7, "H's_rate_over_D's": 1.2}}}, {"hop": "H moves among the metals", "saddles_on_the_way": 1, "H_moves_Å": [3.51], "film's_change": {"furthest_move": "O by 1.09 Å", "move_over_0.5_Å": "3 O", "bonds_broken": "1 Zn–O", "bonds_made": "2 In–O and 1 Zn–O"}, "saddle": {"its_unstable_mode_moves_most": "H", "hydrogen": [{"nearest_O_Å": 2.251, "its_metals": "In at 1.95 Å (5 O), In at 2.19 Å (4 O)", "Bader_charge_e": -0.42}], "atoms_within_3.5_Å_of_the_moving_H_xyz": "H 0.00 0.00 0.00; In -1.85 0.46 0.43; In -0.16 0.17 -2.18; O -1.55 -1.13 -1.17; O 1.28 1.46 -1.16; Zn -0.23 -2.28 -0.06; O -0.44 0.78 2.14; In 2.46 -0.25 -0.36; O 1.49 -2.00 -0.96; Zn 0.45 2.79 0.12; O -1.48 2.58 0.64; In 0.76 -0.71 2.93; O 0.29 -2.60 1.90; O 2.54 -1.15 1.76", "imaginary_wavenumber_cm⁻¹": 183}, "end": {"hydrogen_is": "H on metal", "hydrogen": [{"nearest_O_Å": 2.341, "its_metals": "In at 1.85 Å (5 O), Zn at 1.92 Å (4 O), In at 2.38 Å (5 O)", "Bader_charge_e": -0.43}]}, "end_over_the_start_eV": {"r²SCAN": 0.98, "HSE06": 1.04, "DD-PBE0": 1.04, "HISS": 1.23, "HSE06, relaxed": 1.01}, "barrier_eV": {"r²SCAN": 1.44, "HSE06": 1.44, "DD-PBE0": 1.44, "HISS": 1.6, "HSE06, relaxed": 1.42}, "barrier's_range_across_methods": {"eV": 0.18, "percent_of_their_mean": 12}, "zero-point_change_eV": -0.04, "rates": {"100 °C": {"prefactor_THz": 1.9, "log10_of_the_rate_per_second": {"r²SCAN": -7.2, "HSE06": -7.1, "DD-PBE0": -7.2, "HISS": -9.4, "HSE06, relaxed": -6.9}, "range_in_decades": 2.4, "H's_rate_over_D's": 1.4}, "250 °C": {"prefactor_THz": 1.5, "log10_of_the_rate_per_second": {"r²SCAN": -1.7, "HSE06": -1.7, "DD-PBE0": -1.7, "HISS": -3.3, "HSE06, relaxed": -1.5}, "range_in_decades": 1.7, "H's_rate_over_D's": 1.3}, "400 °C": {"prefactor_THz": 1.3, "log10_of_the_rate_per_second": {"r²SCAN": 1.3, "HSE06": 1.4, "DD-PBE0": 1.4, "HISS": 0.1, "HSE06, relaxed": 1.5}, "range_in_decades": 1.3, "H's_rate_over_D's": 1.2}}}]}], "note_on_the_runs": "A run of rough relaxations has up to four, with the time of all and the steps of the longest.", "run_times": ["rough r²SCAN relaxations of a search, in our DFT code, 11 runs (175 atoms): 106 to 563 s each on 8 vCPUs (AMD EPYC, Intel Xeon).", "rough r²SCAN bands, with their saddles and descents, in our DFT code, 46 runs (175 atoms): 194 to 2,683 s each on 8 vCPUs (AMD EPYC, Intel Xeon).", "r²SCAN saddle search and single point, in our DFT code, 6 runs (175 atoms): 211 to 377 s each on 8 vCPUs (AMD EPYC).", "single points in HSE06, DD-PBE0, HISS, with the search for lower states, in our DFT code, 10 runs (175 atoms): 38 to 49 s each on one H200.", "HSE06 saddle search and single point, in our DFT code, 5 runs (175 atoms): 29 to 37 s each on one H200.", "r²SCAN relaxation and single point, in our DFT code, 5 runs (175 atoms): 178 to 284 s each on 8 vCPUs (AMD EPYC).", "HSE06 relaxation and single point, in our DFT code, 5 runs (175 atoms): 21 to 23 s each on one H200.", "the whole cell's rough r²SCAN force constants, by finite differences, in our DFT code, 7 runs (175 atoms): 185 to 266 s each on one H200."]}